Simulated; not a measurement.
{"formula": "CsInSnBr4", "space_group": "I4mm", "property": "refractive index and optical absorption", "method": {"name": "r²SCAN+rVV10 by independent particles, moved to HSE06's gap, without excitons, local fields, phonons or spin–orbit coupling", "program": "dft", "known_error": "In our tests on 54 crystals with direct gaps over 1.2 eV, it missed the refractive index measured below the gap by 3% on average, while Abbe numbers were about a quarter too high, and absorption near the edge was often only half the measured."}, "notes": ["The onsets share the error of HSE06's gap. In our tests on 31 oxides and halides of Zn, Cd, Ga, In, Ge, Sn or Sb, HSE06's gap was nearly always narrower than the measured one, by 0.55 eV on average.", "If this is a halide perovskite, its gap with the coupling is far too narrow: in our tests by 0.5 eV with germanium, and in static cubic cells by 1.1 to 2.1 with tin and 1.5 with lead.", "Coordinates of k are in the reciprocal axes of the conventional cell.", "The remaining notes are on the crystal's structure and ground state.", "The gap of a halide in r²SCAN+rVV10 is typically 25 to 35% too narrow, by our tests.", "With spin–orbit coupling a gap in r²SCAN+rVV10 is usually too narrow, so it needn't be nearer the real one than the gap without."], "caution": "Some of these results are doubtful; see the notes after them.", "structure": {"cell": {"a": 5.73, "c": 17.138}, "sites": [["Cs", "2a", 0, 0, 0], ["In", "2a", 0, 0, 0.2802], ["Sn", "2a", 0, 0, 0.6387], ["Br", "2a", 0, 0, 0.4484], ["Br", "2a", 0, 0, 0.7987], ["Br", "4b", 0, 0.5, 0.1392]], "relaxed_in": "r²SCAN+rVV10", "starting_structure": "a calculated one from the Alexandria database"}, "values": {"refractive_index_at_long_wavelengths": 2.24, "electronic_permittivity": 5.01, "refractive_index_at_589_nm": 2.35, "refractive_index_at_589_nm_by_polarisation": {"across c": 2.41, "along c": 2.27}, "birefringence_at_long_wavelengths": 0.179, "birefringence_at_589_nm": 0.138, "abbe_number": null, "onset_of_direct_absorption_at_1_per_μm_eV": 1.66, "onset_above_band_gap_eV": 0.01, "onset_of_direct_absorption_at_10_per_μm_eV": 2.33, "direct_absorption_at_589_nm_per_μm": 9.6, "efficiency_of_an_ideal_solar_cell_0.5_μm_thick_by_direct_absorption_percent": 29.5}, "ground_state": {"method": "r²SCAN+rVV10", "program": "dft", "energy_above_hull_meV_per_atom": 113, "magnetic_order": "none"}, "notes_on_the_results": {"notes": ["Every transition is moved up by 0.29 eV, which makes the least direct gap 1.66 eV, as in HSE06. That is also its band gap, to within 0.02 eV.", "The transition across r²SCAN+rVV10's least direct gap, at the zone-boundary point k = (0.5, 0.5, 0), is allowed: its Kane energy 2|p|²/m is 4.26 eV, as a mean over polarisations (6.4 across c and 0.00 along c). Another strong transition lies only 0.06 eV higher, and isn't counted.", "Some polarisation reaches 1 per μm at 1.66 eV, and at 2.71 eV all of them do, a spread of 1.05 eV. By axis, it is first reached at 1.66 eV across c and 2.71 eV along c.", "Up to 9 eV, the mean ε₂, smoothed by 0.1 eV, has 5 peaks, of which the lowest in energy and the most prominent are 2.4 at 1.9 eV, 3.7 at 3.2 eV, 6.0 at 5.0 eV and 3.9 at 6.4 eV.", "Light of 589 nm lies above the direct gap, so the index there is the real part of a complex one, which we haven't tested and which can change fast with the wavelength. The mean index doesn't rise from 656 nm to 486, where it is 2.45 and 2.33, so it has no Abbe number.", "Sunlight (AM1.5G) offers 24.1 mA/cm² above the band gap of 1.65 eV, of which a film 500 nm thick on a mirror, with no reflection at its front, absorbs 23.7. With only the radiative loss of a perfect absorber with that gap, a film's efficiency would be 29.5%.", "Spin–orbit coupling, which is left out, narrows the least direct gap by 0.20 eV, and may move the onsets by as much. The absorption at 589 nm could then be much stronger."]}, "run_times": {"this_property": ["HSE06 single point with band energies (7 atoms, 75 k-points, bands at 2 k-points): 21 s on 16 vCPUs (Intel Xeon).", "r²SCAN+rVV10 single point with independent-particle optics (7 atoms, 75 k-points, 80 bands, k·p interpolation between the k-points): 40 s on 4 vCPUs (Intel Xeon).", "r²SCAN+rVV10 single point with independent-particle optics (7 atoms, 75 k-points, 1 k-point for the optics, 13 empty bands): 32 s on 4 vCPUs (Intel Xeon).", "Together these used 10 vCPU-minutes."]}}